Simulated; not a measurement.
{"formula": "HoCu4Ag", "space_group": "F-43m", "property": "surface energy and work function", "of": {"face": "(1 0 0)", "terminations": ["2 Cu, with Ho at 0.88 Å beneath it as cut", "Ag, with 2 Cu at 0.89 Å beneath it as cut"]}, "method": {"name": "r²SCAN on a slab", "program": "our DFT code", "known_error": "In our r²SCAN tests, work functions were 0.2 eV too low on average and up to 0.7 (37 faces of 16 crystals), and five elements' mean surface energies within 21% of measurement; compounds' are untested."}, "notes": ["The surface stress is rough: in our test on one face of a metal, it went from 0.8 to 1.9 N/m with the mesh and the thickness.", "The cut breaks 24.1 Cu–Ag (2.92 Å), 16.1 Cu–Cu (2.51 Å), 16.1 Ho–Cu (2.93 Å) and 8.0 Ho–Ag (3.05 Å) bonds per nm², for the two new faces together.", "The slab's two sides differ, so its energy and stress are their means, and any pair of numbers is in the order of the terminations.", "The slab is bare and stoichiometric. A learned potential (PET-OMat) chose its cut and starting positions, from which r²SCAN relaxed it, with its middle held. A reconstruction may have been missed, and no other thickness was tried.", "The remaining notes are on the crystal's structure and ground state.", "Ho is calculated as trivalent, with its 4f electrons held in the core, so their moment and levels are left out. Its PAW file is pslibrary's, regenerated with an added f projector that was set by agreement with VASP."], "values": {"mean_surface_energy_J_per_m2": 1.54, "work_function_eV": [4.26, 4.27], "mean_tensile_surface_stress_averaged_over_directions_N_per_m": 0.9, "outer_atoms_move_out_from_slab_middle_A": [{"Cu": -0.11}, {"Ag": -0.21}]}, "structure": {"cell": {"a": 7.054}, "sites": [["Ho", "4a", 0, 0, 0], ["Cu", "16e", 0.624, 0.624, 0.624], ["Ag", "4c", 0.25, 0.25, 0.25]], "relaxed_in": "r²SCAN", "starting_structure": "a calculated one from the Materials Project", "slab": {"atoms": 24, "thickness_A": 14.1, "surface_cell": {"a": 4.99, "b": 4.99, "gamma": 90.0}}}, "ground_state": {"method": "r²SCAN", "program": "our DFT code", "energy_above_hull_meV_per_atom": 0, "magnetic_order_without_4f_moments": "none"}, "notes_on_the_results": {"notes": ["Another cut of this face gives 1.57 J/m², as the mean of its two sides.", "Another cut of this face gives 1.53 J/m²."]}, "run_times": {"this_property": ["The learned potential PET-OMat, first guess at the structure, which DFT may not use (6 atoms): 10 s on 4 vCPUs (AMD EPYC).", "The learned potential PET-OMat, screening and relaxations of candidate slabs, 3 runs (at most 112 atoms): from 39 s (1 face) to 98 s (7 faces) on 16 vCPUs (Intel Xeon), summing to 3.1 min.", "Our DFT code, r²SCAN relaxation in a fixed cell, 7 runs (cell with vacuum, 4 steps): from 23 s (24 atoms, 64 k-points) to 1.9 min (48 atoms, 32 k-points) on 16 vCPUs, summing to 6.4 min.", "Our DFT code, r²SCAN single point, 9 runs: from 29 s (24 atoms, 121 k-points, cell with vacuum) to 2.8 min (48 atoms, 66 k-points, cell with vacuum) on 16 vCPUs, summing to 13 min.", "Our DFT code, r²SCAN single point, 3 runs (6 atoms): from 71 s (1,936 k-points) to 2.6 min (2,288 k-points) on 4 vCPUs (AMD EPYC), summing to 5.2 min.", "Together these used 6.4 vCPU-hours.", "These runs were for 7 cuts of its faces together."]}}